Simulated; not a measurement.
{"formula": "Ca2TiSn2O8", "space_group": "C2/m", "property": "effective masses", "method": {"name": "r²SCAN without spin–orbit coupling or phonons, as the bare bands' conductivity masses, averaged over each edge's carriers at 300 K", "program": "The DFT code and BoltzTraP2 26.3.1", "known_error": "We have no test on bands as narrow as its holes', whose masses depend strongly on the functional, and whose real carriers often hop as small polarons, while in our tests the electrons' masses of 12 semiconductors were 8% off HSE06's."}, "notes": ["A carrier's mass is the harmonic mean over directions.", "The distance to the next band is the least at one k-point, among the states within 0.1 eV of the edge.", "Coordinates of k are in the reciprocal axes of the conventional cell.", "The remaining notes are on the crystal's structure and ground state.", "In a wide-gap oxide of Ti, V, Nb, Ta, Mo or W, the gap in r²SCAN is typically 0 to 15% below the measured edge of absorption, by our tests."], "structure": {"cell": {"a": 11.23, "b": 6.349, "c": 5.152, "beta": 109.79}, "sites": [["Ca", "4i", 0.2783, 0, 0.8528], ["Ti", "2a", 0, 0, 0], ["Sn", "4h", 0, 0.2609, 0.5], ["O", "4i", 0.1, 0, 0.4041], ["O", "4i", 0.3892, 0, 0.5514], ["O", "8j", 0.1064, 0.2138, 0.9076]], "relaxed_in": "r²SCAN", "starting_structure": "a calculated one from the Open Quantum Materials Database"}, "values": {"electron_mass_mₑ": 0.71, "electron_masses_by_direction_mₑ": {"at 4° from c": 0.45, "along b": 0.63, "at 4° from the normal to the bc plane": 2.4}, "electron_density_of_states_mass_mₑ": 0.8, "effective_density_of_conduction_states_at_300_K_per_cm3": 1.8e+19, "conduction_bottom_at": "Γ", "distance_to_the_next_conduction_band_eV": 0.7, "hole_mass_mₑ": 3.1, "hole_masses_by_direction_mₑ": {"at 7° from a": 2.0, "along b": 3.1, "at 7° from the normal to the ab plane": 7.2}, "hole_density_of_states_mass_mₑ": 6.0, "effective_density_of_valence_states_at_300_K_per_cm3": 3.7e+20, "valence_top_at": "near k = (1, 0.15, 0)", "distance_to_the_next_valence_band_eV": 0.0}, "ground_state": {"method": "r²SCAN", "program": "dft", "energy_above_hull_meV_per_atom": 63, "magnetic_order": "none"}, "run_times": {"this_property": ["r²SCAN single point with band energies, 5 runs (13 atoms, 60 k-points): from 9 s (bands at 94 k-points) to 20 s (bands at 295 k-points) on 16 vCPUs (AMD EPYC), summing to 64 s.", "BoltzTraP2, band interpolation and Boltzmann transport (13 atoms, 6 bands, 620 irreducible k-points): 9 s on 4 vCPUs (AMD EPYC).", "Together these used 18 vCPU-minutes."]}}